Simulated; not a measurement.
{"formula": "Ba2Sn7", "space_group": "R-3m", "property": "electric field gradients and quadrupole couplings", "method": {"name": "r²SCAN", "program": "dft", "known_error": "In our tests on 74 crystals, 83 quadrupole couplings of various elements lay typically 10% from the measured ones, and within 25% four times in five, though small ones can be far off."}, "notes": ["The gradients are for atoms at rest. Vzz is the tensor's principal value of largest size. A coupling is the size of eQVzz/h, for the isotope's tabulated quadrupole moment Q (Stone, IAEA, INDC(NDS)-0833, 2021). A site's number counts its element's sites in the structure's order.", "Spin–orbit coupling is left out, which can move the gradients at and beside Sn. In our tests it moved some heavy elements' by next to nothing, and Bi's in Bi₂Se₃ by over half.", "The remaining notes are on the crystal's structure and ground state.", "r²SCAN puts grey tin, the reference for Sn, about 0.1 eV per atom too far below white tin, the metal (against the real difference in Mehl et al., arXiv:2010.07168). So a metal's formation energy can be about 0.1 eV too high for each Sn atom, as our fit to measured intermetallics also finds, with a wide scatter. That changes its energy above the hull only where elemental Sn is a competing phase."], "caution": "Some of these results are doubtful; see the notes after them.", "structure": {"cell": {"a": 6.481, "c": 47.476}, "sites": [["Ba", "6c", 0, 0, 0.3502], ["Ba", "6c", 0, 0, 0.4463], ["Sn", "3a", 0, 0, 0], ["Sn", "6c", 0, 0, 0.1107], ["Sn", "6c", 0, 0, 0.2219], ["Sn", "9d", 0.5, 0, 0.5], ["Sn", "18h", 0.1654, 0.8346, 0.9434]], "relaxed_in": "r²SCAN", "starting_structure": "a calculated one from the Alexandria database"}, "values": {"sites": {"Ba1": {"Vzz_1e21_V_per_m2": -0.39, "asymmetry": 0.0, "Vzz_axis": "along c", "isotope": "137Ba", "quadrupole_coupling_size_MHz": 2.21, "highest_NQR_line_MHz": 1.1}, "Ba2": {"Vzz_1e21_V_per_m2": 3.73, "asymmetry": 0.0, "Vzz_axis": "along c", "isotope": "137Ba", "quadrupole_coupling_size_MHz": 21.3, "highest_NQR_line_MHz": 10.7}, "Sn1": {"Vzz_1e21_V_per_m2": 18.7, "asymmetry": 0.0}, "Sn2": {"Vzz_1e21_V_per_m2": 3.43, "asymmetry": 0.0}, "Sn3": {"Vzz_1e21_V_per_m2": 4.91, "asymmetry": 0.0}, "Sn4": {"Vzz_1e21_V_per_m2": -5.57, "asymmetry": 0.41}, "Sn5": {"Vzz_1e21_V_per_m2": 8.1, "asymmetry": 0.54}}}, "ground_state": {"method": "r²SCAN", "program": "dft", "energy_above_hull_meV_per_atom": 178, "magnetic_order": "none"}, "notes_on_the_results": {"notes": ["At Ba1, a coarser mesh of k-points changes the gradient by 8%.", "At Sn1, Sn2, Sn3, Sn4 and Sn5, a coarser mesh of k-points may change the gradient by up to a quarter, or by 0.04 × 10²¹ V/m² where it is small."]}, "run_times": {"this_property": ["r²SCAN single point with electric field gradients, 2 runs (18 atoms): 24 s (200 k-points) and 33 s (432 k-points) on 16 vCPUs (Intel Xeon)."]}}